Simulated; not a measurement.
{"formula": "SrMg11Ni", "space_group": "C2/m", "property": "plasma frequency and Fermi velocity", "method": {"name": "r²SCAN", "program": "The DFT code and BoltzTraP2 26.3.1", "known_error": "In our tests on 28 metals, its plasma frequencies missed the measured ones by 13% in the median and were mostly too high, most of all in the magnets Fe and FeSn, at 1.7 and 2.6 times the measured."}, "notes": ["BoltzTraP2 interpolated the bands from 12157 irreducible k-points. The sums over the Fermi surface are at 300 K, without spin–orbit coupling. The plasma frequency is Drude's, unscreened. All electrons are taken to have one mean free path λ, which isn't calculated. Correlations that make electrons heavier are left out."], "values": {"plasma_frequency_eV": 4.56, "rms_fermi_velocity_1e5_m_per_s": 5.64, "resistivity_times_mean_free_path_1e-16_ohm_m2": 14.7, "lowest_plasma_frequency_eV": 4.33, "highest_plasma_frequency_eV": 4.83, "resistivity_times_mean_free_path_along_best_axis_1e-16_ohm_m2": 13.7, "resistivity_times_mean_free_path_along_worst_axis_1e-16_ohm_m2": 15.8}, "structure": {"cell": {"a": 5.709, "b": 14.452, "c": 7.725, "beta": 109.89}, "sites": [["Sr", "2a", 0, 0, 0], ["Mg", "2c", 0, 0, 0.5], ["Mg", "4e", 0.25, 0.25, 0], ["Mg", "8j", 0.0953, 0.3955, 0.2315], ["Mg", "8j", 0.188, 0.1705, 0.3632], ["Ni", "2d", 0, 0.5, 0.5]], "relaxed_in": "r²SCAN", "starting_structure": "a calculated one from the Alexandria database"}, "ground_state": {"method": "r²SCAN", "program": "dft", "energy_above_hull_meV_per_atom": 44, "magnetic_order": "none"}, "notes_on_the_results": {"notes": ["The plasma frequency is 4.83 eV at 19° from a, 4.49 at 19° from the normal to the ab plane and 4.33 along b, with a root mean square of 4.56. On their own k-mesh, these sums have 0.58 states per eV and atom at the Fermi level.", "The resistivity times λ is 13.7 × 10⁻¹⁶ Ω m² at 16° from a, 14.8 at 16° from the normal to the ab plane and 15.8 along b, with a harmonic mean of 14.7."]}, "run_times": {"this_property": ["r²SCAN single point with band energies, 19 runs (13 atoms, 192 k-points): from 18 s (bands at 97 k-points) to 62 s (bands at 1,737 k-points) on 16 vCPUs (AMD EPYC), summing to 13 min.", "BoltzTraP2, band interpolation and Boltzmann transport, 4 runs (13 atoms, 8 bands): from 4 s (97 irreducible k-points) to 12 s (1,525 irreducible k-points) on 4 vCPUs (AMD EPYC), summing to 27 s.", "BoltzTraP2, band interpolation and Boltzmann transport, 2 runs (13 atoms, 8 bands): 49 s (4,365 irreducible k-points) and 8.5 min (12,157 irreducible k-points) on 32 vCPUs.", "Together these used 8.5 vCPU-hours."]}}